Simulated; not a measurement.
{"formula": "BaCa2Sb2", "space_group": "P-3m1", "property": "band gap under pressure", "method": {"name": "r²SCAN+rVV10, from cells of slightly less and more volume with the shape and atoms relaxed, at 0 K", "program": "dft", "known_error": "In our tests of r²SCAN on nine mostly stiff crystals without moments, the gap's dE/d ln V was on average 1.0 eV from the measured one and its dE/dP 7 meV per GPa, though a soft crystal's error per GPa can be many times that."}, "notes": ["The slopes leave out spin–orbit coupling, which can change them.", "The remaining notes are on the crystal's structure and ground state.", "The gap in r²SCAN+rVV10 is typically 20 to 30% too narrow, by our tests."], "caution": "Some of these results are doubtful; see the notes after them.", "structure": {"cell": {"a": 5.167, "c": 8.324}, "sites": [["Ba", "1a", 0, 0, 0], ["Ca", "2d", "1/3", "2/3", 0.3628], ["Sb", "2d", "1/3", "2/3", 0.7496]], "relaxed_in": "r²SCAN+rVV10", "starting_structure": "a calculated one, made by putting other elements into a structure from the Materials Project or the Crystallography Open Database and relaxing it with the learned potential PET-OMat"}, "values": {"gap_slope_with_pressure_meV_per_GPa": -37.2, "gap_slope_with_log_volume_eV": 1.21, "least_direct_gap_slope_with_log_volume_eV": 0.78, "hydrostatic_bulk_modulus_GPa": 32.6}, "ground_state": {"method": "r²SCAN+rVV10", "program": "dft", "energy_above_hull_meV_per_atom": 0, "band_gap_eV": 1.47, "band_gap_with_spin_orbit_eV": 1.38, "magnetic_order": "none"}, "notes_on_the_results": {"notes": ["With 2% less and more volume (steps of 0.02 in ln V), and the shape and atoms relaxed, the pressure changes by +0.68 and −0.63 GPa, which is a bulk modulus of 32.6 GPa. Each 1% of volume changes a by 0.26% and c by 0.48%.", "The r²SCAN+rVV10 gap changes by −25 meV when squeezed and by +23 meV when stretched, so dE/d ln V is 1.21 eV and dE/dP is −37.2 meV per GPa.", "The least direct gap changes by −16 meV when squeezed and by +15 meV when stretched, so its dE/d ln V is 0.78 eV and its dE/dP is −23.8 meV per GPa.", "A slope of under 1 eV in the volume is within the method's error, so even its sign is unsure."]}, "run_times": {"this_property": ["r²SCAN+rVV10 relaxation in a fixed cell, 2 runs (5 atoms, 243 k-points): 11 s (1 step) and 16 s (4 steps) on 4 vCPUs (Intel Xeon).", "r²SCAN+rVV10 relaxation in a fixed cell, 5 runs (5 atoms, 243 k-points): from 5 s (1 step) to 11 s (4 steps) on 16 vCPUs (AMD EPYC), summing to 36 s.", "r²SCAN+rVV10 single point with band energies, 3 runs (5 atoms, 75 k-points, bands at 25 k-points): 7 to 9 s each on 4 vCPUs (AMD EPYC), summing to 24 s.", "Together these used 13 vCPU-minutes."]}}